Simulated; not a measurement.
{"formula": "Mn15Si26", "space_group": "I-42d", "property": "cell", "units": {"volume": "Å³ per atom", "a": "Å", "c": "Å"}, "notes": ["A calculated cell leaves out zero-point and thermal expansion, unless its method names them.", "The starting structure is a measured one from the Crystallography Open Database, with 82 atoms in the primitive cell.", "Each ground state has the lowest of a few collinear magnetic orders, which needn't be the real crystal's.", "A method without structure_from relaxed the crystal itself. Its time sums all of its runs on this crystal, with any search of magnetic orders. A method with structure_from starts from that ground state, whose runs its time leaves out, and so does one with relaxed_again_from, which then relaxes the crystal by its own method. Runs on elements and free atoms, which many crystals share, are mostly left out too. Machines differ, so like runs' times can differ severalfold. K-points are counted before symmetry."], "calculated": {"the local density approximation": [{"method": "LDA", "program": "our DFT code", "values": {"volume": 11.38, "a": 5.399, "c": 64.007}, "magnetic_order": "none", "vCPU_hours": 17, "longest_run": "Our DFT code, LDA single point with band energies (82 atoms, 81 k-points, bands at 55 k-points): 7.0 min on 16 vCPUs (Intel Xeon)"}], "GGAs": [{"method": "AM05", "program": "VASP 6.6.1", "values": {"volume": 11.56, "a": 5.429, "c": 64.283}, "magnetic_order": "none"}, {"method": "BLYP", "program": "our DFT code", "values": {"volume": 12.53, "a": 5.572, "c": 66.194}, "magnetic_order": "ferromagnetic, undecided", "vCPU_hours": 153, "longest_run": "Our DFT code, BLYP single point (82 atoms, 49 k-points, spin-polarised, light settings): 60 min on 32 vCPUs (Intel Xeon)"}, {"method": "PBE", "program": "VASP 6.6.1", "values": {"volume": 11.96, "a": 5.491, "c": 65.028}, "magnetic_order": "ferromagnetic, undecided"}, {"method": "PBE", "program": "our DFT code", "values": {"volume": 11.95, "a": 5.49, "c": 65.023}, "magnetic_order": "ferromagnetic, undecided", "vCPU_hours": 26, "longest_run": "Our DFT code, PBE single point (82 atoms, 49 k-points, spin-polarised, light settings): 10 min on 16 vCPUs (Intel Xeon)"}, {"method": "PBEsol", "program": "our DFT code", "values": {"volume": 11.63, "a": 5.44, "c": 64.439}, "magnetic_order": "none", "vCPU_hours": 14, "longest_run": "Our DFT code, PBEsol single point with band energies (82 atoms, 49 k-points, bands at 55 k-points): 5.0 min on 16 vCPUs (Intel Xeon)"}, {"method": "PBEsol", "program": "VASP 6.6.1", "values": {"volume": 11.64, "a": 5.442, "c": 64.475}, "magnetic_order": "none"}, {"method": "revPBE", "program": "our DFT code", "values": {"volume": 12.1, "a": 5.513, "c": 65.28}, "magnetic_order": "ferromagnetic, undecided", "vCPU_hours": 116, "longest_run": "Our DFT code, revPBE single point (82 atoms, 49 k-points, spin-polarised, light settings): 47 min on 32 vCPUs (Intel Xeon)"}, {"method": "RPBE", "program": "our DFT code", "values": {"volume": 12.15, "a": 5.522, "c": 65.372}, "magnetic_order": "ferromagnetic, undecided", "vCPU_hours": 125, "longest_run": "Our DFT code, RPBE single point (82 atoms, 49 k-points, spin-polarised, light settings): 64 min on 32 vCPUs (Intel Xeon)"}], "GGAs with dispersion forces": [{"method": "BEEF-vdW", "program": "VASP 6.6.1", "values": {"volume": 11.92, "a": 5.485, "c": 64.946}, "magnetic_order": "ferromagnetic, undecided"}, {"method": "optB86b-vdW", "program": "VASP 6.6.1", "values": {"volume": 11.87, "a": 5.475, "c": 64.936}, "magnetic_order": "none, undecided"}, {"method": "optB88-vdW", "program": "VASP 6.6.1", "values": {"volume": 12.08, "a": 5.506, "c": 65.365}, "magnetic_order": "ferromagnetic, undecided"}, {"method": "PBE+D3", "program": "our DFT code", "values": {"volume": 11.57, "a": 5.433, "c": 64.316}, "magnetic_order": "none", "vCPU_hours": 16, "longest_run": "Our DFT code, PBE+D3 single point (82 atoms, 49 k-points, spin-polarised, light settings): 4.9 min on 16 vCPUs (Intel Xeon)"}, {"method": "rev-vdW-DF2", "program": "VASP 6.6.1", "values": {"volume": 11.88, "a": 5.477, "c": 64.97}, "magnetic_order": "none"}, {"method": "revPBE+D3", "program": "our DFT code", "values": {"volume": 11.37, "a": 5.402, "c": 63.896}, "magnetic_order": "none", "vCPU_hours": 20, "longest_run": "Our DFT code, revPBE+D3 relaxation (82 atoms, 49 k-points, spin-polarised, 6 steps): 9.1 min on 16 vCPUs (Intel Xeon)"}, {"method": "rVV10", "program": "VASP 6.6.1", "values": {"volume": 12.1, "a": 5.512, "c": 65.314}, "magnetic_order": "ferromagnetic, undecided"}, {"method": "vdW-DF-cx", "program": "VASP 6.6.1", "values": {"volume": 11.76, "a": 5.46, "c": 64.715}, "magnetic_order": "none"}, {"method": "vdW-DF2", "program": "VASP 6.6.1", "values": {"volume": 12.7, "a": 5.598, "c": 66.49}, "magnetic_order": "ferromagnetic, undecided"}, {"method": "vdW-DF3-opt2", "program": "VASP 6.6.1", "values": {"volume": 11.85, "a": 5.472, "c": 64.905}, "magnetic_order": "none"}], "meta-GGAs": [{"method": "r²SCAN", "program": "our DFT code", "values": {"volume": 11.7}, "magnetic_order": "antiferromagnetic, undecided", "vCPU_hours": 2917, "longest_run": "Our DFT code, r²SCAN relaxation, with its SCF unconverged (82 atoms, 49 k-points, spin-polarised, 7 steps): 13 h on 32 vCPUs (Intel Xeon)"}, {"method": "r²SCAN+D3", "program": "our DFT code", "values": {"volume": 11.47, "a": 5.423, "c": 63.987}, "magnetic_order": "ferromagnetic, undecided", "vCPU_hours": 237, "longest_run": "Our DFT code, r²SCAN+D3 single point (82 atoms, 49 k-points, spin-polarised, light settings): 67 min on 32 vCPUs (Intel Xeon)"}, {"method": "r²SCAN+D4", "program": "our DFT code", "values": {"volume": 11.53, "a": 5.432, "c": 64.092}, "magnetic_order": "ferromagnetic, undecided", "vCPU_hours": 183, "longest_run": "Our DFT code, r²SCAN+D4 single point (82 atoms, 49 k-points, spin-polarised, light settings): 62 min on 32 vCPUs (AMD EPYC)"}, {"method": "r²SCAN+rVV10", "program": "our DFT code", "values": {"volume": 11.59, "a": 5.441, "c": 64.227}, "magnetic_order": "ferrimagnetic, undecided", "vCPU_hours": 273, "longest_run": "Our DFT code, r²SCAN+rVV10 single point (82 atoms, 49 k-points, spin-polarised, light settings): 68 min on 16 vCPUs (AMD EPYC)"}], "hybrid functionals": [{"method": "B3LYP", "program": "our DFT code", "values": {"volume": 12.73}, "magnetic_order": "antiferromagnetic, undecided", "vCPU_hours": 6599, "longest_run": "Our DFT code, r²SCAN relaxation, with its SCF unconverged (82 atoms, 49 k-points, spin-polarised, 7 steps): 13 h on 32 vCPUs (Intel Xeon)"}, {"method": "HSE06+D3", "program": "our DFT code", "values": {"volume": 11.58, "a": 5.424, "c": 64.554}, "magnetic_order": "ferrimagnetic, undecided", "vCPU_hours": 3825, "longest_run": "Our DFT code, HSE06+D3 relaxation (82 atoms, 9 k-points, spin-polarised, 10 steps): 8.0 h on 32 vCPUs (Intel Xeon)"}, {"method": "HSEsol", "program": "our DFT code", "values": {"volume": 11.92}, "magnetic_order": "antiferromagnetic, undecided", "vCPU_hours": 7199, "longest_run": "Our DFT code, r²SCAN relaxation, with its SCF unconverged (82 atoms, 49 k-points, spin-polarised, 7 steps): 13 h on 32 vCPUs (Intel Xeon)"}, {"method": "PBE0", "program": "our DFT code", "values": {"volume": 12.33}, "magnetic_order": "antiferromagnetic, undecided", "vCPU_hours": 6820, "longest_run": "Our DFT code, r²SCAN relaxation, with its SCF unconverged (82 atoms, 49 k-points, spin-polarised, 7 steps): 13 h on 32 vCPUs (Intel Xeon)"}, {"method": "r²SCANh", "program": "our DFT code", "values": {"volume": 11.98}, "magnetic_order": "antiferromagnetic, undecided", "vCPU_hours": 6587, "longest_run": "Our DFT code, r²SCAN relaxation, with its SCF unconverged (82 atoms, 49 k-points, spin-polarised, 7 steps): 13 h on 32 vCPUs (Intel Xeon)"}]}, "without_a_value": [{"methods": ["HSE06 in our DFT code", "r²SCAN0 in our DFT code", "LAK in VASP", "r²SCAN in VASP", "r²SCAN in ABINIT", "SCAN in VASP", "revTPSS in VASP", "MS2 in VASP", "OFR2 in VASP"], "why": "It gave no result. It was stopped before it finished."}, {"methods": ["PBE+U in our DFT code"], "why": "Our set-up doesn't run it: PBE+U's Hubbard U and elements' energies were fitted to oxides, and don't hold in an alloy."}, {"methods": ["r²SCAN-L in VASP"], "why": "Our set-up doesn't run it."}], "notes_on_the_results": {"notes_on_several_methods": [{"methods": ["r²SCAN", "B3LYP", "HSEsol", "PBE0", "r²SCANh"], "note": "Its relaxed structure has space group Fddd."}]}}